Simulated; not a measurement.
{"material": "amorphous Ge₅₀In₂₀Te₃₀", "nominal_atomic_percent": {"Ge": 50.0, "In": 20.0, "Te": 30.0}, "how_its_cells_were_made": "A learned potential (a NEP) cooled 6 melts of about 100 atoms (starting temperature 1200 K) at 0.7 K/ps, under 0.3 GPa, and another, PET-MAD, annealed them. VASP, in r²SCAN+rVV10 without spin, then relaxed each glass's atoms and volume at 0 K. The melts were cooled under a load, which was chosen to bring six trial glasses near their measured densities. So fast a quench leaves more disorder than a real glass has, and the composition may really crystallise or unmix.", "cell": "Number 6 of 6. One cell's values scatter about the glass's.", "atoms_in_the_cell": {"Ge": 50, "In": 20, "Te": 30}, "structure": {"method": "A learned potential's quench, last relaxed in r²SCAN+rVV10 by our DFT code.", "cubic_cell_side_angstrom": 14.108, "positions_angstrom": {"Ge": [[13.42, 10.01, 10.06], [13.06, 5.02, 5.69], [3.4, 6.25, 11.81], [12.77, 11.15, 1.54], [12.07, 12.98, 7.46], [10.95, 10.14, 10.35], [12.59, 4.67, 1.32], [13.5, 7.0, 1.29], [0.47, 9.09, 4.33], [7.44, 5.96, 11.92], [13.06, 3.65, 3.57], [1.95, 7.16, 4.19], [12.81, 8.92, 2.65], [0.93, 5.74, 12.25], [10.07, 4.25, 0.99], [9.93, 7.01, 7.55], [1.72, 6.83, 8.14], [2.01, 4.21, 1.21], [9.56, 11.06, 12.3], [0.17, 3.79, 13.72], [3.5, 10.6, 5.93], [0.59, 13.26, 3.85], [0.32, 9.62, 12.28], [3.0, 10.3, 8.51], [13.28, 9.11, 6.35], [10.1, 7.88, 9.86], [11.21, 1.01, 6.35], [3.91, 2.93, 0.39], [7.35, 3.35, 4.26], [1.37, 5.59, 6.01], [0.73, 9.16, 8.22], [1.82, 6.6, 1.77], [7.29, 10.01, 12.32], [1.82, 11.1, 4.2], [7.79, 8.08, 10.71], [1.24, 0.77, 2.11], [7.97, 2.93, 0.27], [5.41, 6.1, 13.32], [5.93, 4.27, 0.8], [12.12, 11.21, 5.66], [11.75, 7.2, 5.88], [3.47, 0.58, 1.14], [13.53, 12.42, 9.57], [12.15, 3.2, 7.33], [13.49, 7.46, 13.01], [1.27, 2.96, 3.17], [12.33, 12.6, 3.56], [2.55, 13.12, 6.88], [4.39, 0.55, 7.64], [10.69, 8.24, 3.83]], "In": [[8.36, 3.47, 11.63], [7.68, 2.96, 7.04], [8.13, 7.08, 3.84], [2.44, 3.16, 5.54], [13.71, 1.16, 0.02], [1.07, 2.47, 10.66], [11.91, 1.25, 3.76], [0.55, 11.8, 13.83], [3.1, 8.59, 0.62], [11.26, 6.58, 11.85], [9.49, 12.47, 2.54], [10.02, 0.41, 9.94], [6.26, 13.65, 13.0], [6.64, 9.59, 3.35], [6.71, 12.88, 8.09], [4.56, 0.57, 10.69], [7.38, 7.11, 6.64], [5.27, 13.67, 2.86], [12.39, 2.07, 9.87], [4.16, 6.42, 9.19]], "Te": [[7.68, 1.4, 2.43], [5.9, 8.36, 0.37], [5.64, 5.16, 3.22], [0.15, 5.33, 9.7], [4.3, 8.1, 4.96], [6.09, 8.59, 8.73], [9.92, 4.41, 8.18], [10.44, 10.32, 0.56], [2.04, 12.77, 9.49], [2.98, 2.71, 8.42], [9.7, 4.57, 3.67], [6.74, 11.78, 1.24], [5.62, 4.93, 7.19], [11.17, 3.69, 11.98], [3.74, 3.19, 11.89], [9.82, 11.91, 8.65], [9.16, 6.69, 13.88], [11.07, 1.06, 1.08], [5.76, 11.83, 5.29], [2.9, 9.09, 11.86], [5.93, 11.64, 10.78], [2.94, 13.36, 13.05], [4.79, 1.55, 5.15], [9.21, 13.67, 12.54], [9.66, 10.33, 5.18], [7.37, 1.69, 9.71], [2.84, 11.13, 1.81], [0.55, 0.59, 6.1], [12.81, 13.34, 12.03], [8.63, 0.41, 6.1]]}}, "density": {"method": "The volume that VASP's r²SCAN+rVV10 gave after the learned potential's quench.", "known_error": "It was about 4% under the measured density in 32 chalcogenide glasses and films.", "g_per_cm3": 5.77}, "thermal_conductivity": {"method": "Calculated by the harmonic theory of Allen and Feldman, in r²SCAN+rVV10 without spin, by our plane-wave PAW DFT code. That relaxed the cell's atoms again at its volume, to 0.003 eV/Å, and found its force constants by perturbation theory, at 300 eV and Γ. They were interpolated to 4×4×4 wavevectors. The long-ranged forces of the Born charges are left out in this cell, where the filled and empty levels at that k-point, which may be a defect's, lie within 0.5 eV, and the levels there are smeared by 0.05 eV. A mode's diffusivity sums its couplings to the others by the heat flux, and we gave that sum's delta function a Gaussian's standard deviation of 0.37 meV, which is four spacings of the lower half of the modes. The modes have Bose–Einstein statistics, and the structure is frozen at every temperature. Anharmonicity, the long free paths of sound waves, any electrons' heat and a film's interfaces are left out.", "known_error": "It usually reads low, and it failed its check on changes. For about 35 chalcogenide glasses and films at room temperature, it gave a median of about 0.75 of the measured value, and 0.6 to 1.15 for eight in ten. Most bulk selenides read about 0.7, as did Ge₂Sb₂Te₅, the best-measured film, while one laboratory's films and two Te-rich glasses mostly read high. It followed the changes among bulk Ge–Ga–Se glasses, but among like tellurides it did worse than assuming none. Other temperatures are unchecked, and many such glasses soften or crystallise below 600 K.", "at_300_k_w_per_m_k": 0.203, "along_x_y_and_z_at_300_k_w_per_m_k": [0.189, 0.208, 0.212], "by_temperature_w_per_m_k": {"100 K": 0.183, "150 K": 0.195, "200 K": 0.2, "250 K": 0.202, "300 K": 0.203, "400 K": 0.205, "500 K": 0.205, "600 K": 0.206}}, "run_times": ["r²SCAN+rVV10 relaxation, perturbation theory and Allen–Feldman sums in our DFT code (100 atoms): 976 s on 16 vCPUs (AMD EPYC)."]}